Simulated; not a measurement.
{"material": "amorphous In₀.₈Mg₀.₂O₁.₄ on monolayer WSe₂", "family": "amorphous insulators on monolayer channels", "design": {"channel": "WSe2", "host": "In", "guest": "Mg", "share": 0.2, "nitrogen": 0}, "what": "one periodic stack of amorphous In₀.₈Mg₀.₂O₁.₄ and monolayer WSe₂, with two interfaces", "formula": "In48Mg12W12H8O88Se24", "method": "A stack is periodic, with one perfect trigonal prismatic sheet of 12 formula units between the two faces of a film of the insulator. The film was melted and quenched alone by the learned potential PET-MAD, with every mass set to 25 u, and four hydrogens on each face, which extra anions balance (two H₂O in an oxide). Restraints kept it within 21 Å, the anions apart, and each hydrogen on an anion near its face. That potential, with D3's dispersion, laid the sheet on the film and set the stack's height. Then r²SCAN+rVV10 relaxed its atoms for up to about eight steps at Γ, and r²SCAN at one other k-point lined up the sheet and the film's middle by the potentials at their atoms. The insulator's edges are medians over 6 cells of the glass alone, which PET-MAD quenched and r²SCAN relaxed. They are from PBE0 with 1/ε∞ of exact exchange, in one snapshot of PET-MAD's zero-point and 300 K vibrations. The sheet is cut from the 2H crystal, as r²SCAN+rVV10 relaxes that. Its edges are the free sheet's in HSE06, each moved as spin–orbit coupling moves r²SCAN's. The code is our DFT code, but for the crystal, the spin–orbit shifts and the glass's ε∞, which are VASP's.", "check_against_measurements": {"summary": "This method failed its check, against 20 barriers for holes by photoemission on MoS₂ and WS₂ of one or more layers. A change of insulator was 1.31 eV off (root mean square), where 0.5 was allowed and predicting no change gives 1.28. The values were 1.0 eV off, and the worst, one each of TiO₂ and ZnO, 2.5 eV. Three changes of channel on silica were 0.95 eV off, against 0.57. Six conduction edges by internal photoemission were from 0.4 eV too low to 1.4 eV too high. These figures are from before hydrogen was tethered to the anions in the melt. The channel's gap, which the barrier for electrons subtracts, is unchecked, as are the density, the permittivity and the bonds.", "properties": {}}, "caveats": ["The barriers rest on the dipoles of the film's faces, which the potential and the assumed amount of hydrogen set, and the standard errors leave that out. The potential feels no long-range field, and nothing keeps a film unpolarised. So a stack's barriers are for the film's middle, between faces whose own can differ by 2 eV. An insulator that is grown on a sheet may meet it quite differently, and its screening of the sheet's gap isn't included.", "A stack has a gap if r²SCAN gives it over 0.3 eV at its one k-point. The others are averaged in, and the mean is unsound if they are the majority.", "By our own rule, a cell is partly crystallised if its cations' strongest Bragg peak is over half a perfect crystal's. Glassy ones have 0.15 to 0.4 of it, and some lie between.", "The hybrid's gaps of these glasses can miss those of real films by about 2 eV either way. Silica's is 9.9 eV against a measured 8.9 (Afanas'ev and Stesmans, 2000).", "The quick quench leaves defects in some films, such as molecules of water, or silicon with under four anions."], "this_stack": {"electron_barrier_ev": -0.688, "hole_barrier_ev": 1.756, "r2scan_gap_at_one_k_point_ev": 1.238}, "mean_of_all_stacks": {"electron_barrier_ev": -1.091, "hole_barrier_ev": 2.159, "percent_with_a_gap": 100.0}, "partly_crystallised": false, "strongest_bragg_peak_of_the_cations": 0.252, "closest_pair_across_without_hydrogen": {"atoms": "Se–O", "angstrom": 2.89}, "hydrogens_on_no_anion": 0, "oxygens_with_two_or_more_hydrogens": 0, "quench_ps": 15.0, "structure_from_learned_potential": {"lattice_angstrom": [[11.424, 0.0, 0.0], [-5.712, 9.894, 0.0], [0.0, 0.0, 27.001]], "sites_fractional": [["W", 0.1645, 0.6374, 0.0534], ["Se", 0.8324, 0.3036, 0.9922], ["Se", 0.8332, 0.3053, 0.1154], ["W", 0.3317, 0.9708, 0.0542], ["Se", 0.9993, 0.6384, 0.9913], ["Se", 0.998, 0.6374, 0.1151], ["W", 0.1652, 0.137, 0.054], ["Se", 0.8324, 0.8046, 0.9923], ["Se", 0.8325, 0.803, 0.1158], ["W", 0.332, 0.4693, 0.0538], ["Se", 0.9985, 0.1365, 0.9924], ["Se", 0.9997, 0.1385, 0.1159], ["W", 0.4989, 0.8026, 0.0547], ["Se", 0.1658, 0.4704, 0.992], ["Se", 0.1657, 0.4716, 0.1139], ["W", 0.4989, 0.3034, 0.0535], ["Se", 0.1664, 0.9712, 0.9922], ["Se", 0.165, 0.9704, 0.1158], ["W", 0.6667, 0.6365, 0.0541], ["Se", 0.3315, 0.3028, 0.9919], ["Se", 0.3325, 0.3038, 0.1154], ["W", 0.8333, 0.9708, 0.0546], ["Se", 0.4992, 0.6358, 0.9933], ["Se", 0.4993, 0.6354, 0.1158], ["W", 0.6659, 0.1378, 0.0544], ["Se", 0.3334, 0.8041, 0.9928], ["Se", 0.3312, 0.8029, 0.1153], ["W", 0.833, 0.4709, 0.053], ["Se", 0.4991, 0.1366, 0.9926], ["Se", 0.4987, 0.1374, 0.1157], ["W", 0.9992, 0.8045, 0.0536], ["Se", 0.6657, 0.4705, 0.9916], ["Se", 0.6662, 0.4687, 0.1144], ["W", 0.9989, 0.3036, 0.0536], ["Se", 0.6656, 0.9696, 0.9939], ["Se", 0.6656, 0.9706, 0.116], ["O", 0.1713, 0.8851, 0.5171], ["Mg", 0.4278, 0.2442, 0.3962], ["O", 0.1208, 0.7824, 0.3532], ["In", 0.2525, 0.6988, 0.379], ["O", 0.364, 0.0376, 0.4015], ["O", 0.5332, 0.9023, 0.7118], ["O", 0.5674, 0.0103, 0.4523], ["O", 0.8679, 0.9233, 0.606], ["O", 0.0024, 0.5994, 0.2502], ["O", 0.733, 0.4714, 0.7374], ["In", 0.7643, 0.5643, 0.5554], ["In", 0.8002, 0.4471, 0.6657], ["O", 0.08, 0.564, 0.4211], ["Mg", 0.0578, 0.703, 0.827], ["In", 0.6907, 0.8943, 0.7524], ["O", 0.8097, 0.976, 0.4794], ["Mg", 0.3098, 0.9454, 0.5899], ["Mg", 0.8918, 0.2097, 0.7523], ["In", 0.0917, 0.4482, 0.6685], ["O", 0.1284, 0.427, 0.3415], ["O", 0.3169, 0.4403, 0.5209], ["In", 0.9772, 0.9475, 0.843], ["O", 0.2662, 0.4826, 0.6287], ["O", 0.689, 0.0086, 0.5986], ["Mg", 0.1821, 0.1652, 0.2909], ["O", 0.4362, 0.095, 0.5436], ["In", 0.1576, 0.8053, 0.2719], ["O", 0.8021, 0.8315, 0.8059], ["In", 0.5543, 0.0497, 0.377], ["O", 0.7627, 0.597, 0.6304], ["In", 0.0751, 0.7816, 0.6892], ["O", 0.7306, 0.3493, 0.5991], ["O", 0.1069, 0.8728, 0.8613], ["In", 0.2043, 0.2445, 0.8193], ["O", 0.2681, 0.2183, 0.3565], ["O", 0.8645, 0.5691, 0.8344], ["In", 0.492, 0.6186, 0.8375], ["In", 0.09, 0.6904, 0.484], ["O", 0.2313, 0.0172, 0.2954], ["O", 0.5445, 0.7831, 0.8877], ["In", 0.8926, 0.1118, 0.6322], ["O", 0.7255, 0.1884, 0.5246], ["Mg", 0.1832, 0.2926, 0.5914], ["Mg", 0.7708, 0.1249, 0.4666], ["O", 0.7075, 0.1144, 0.8911], ["O", 0.5428, 0.2699, 0.247], ["O", 0.383, 0.2321, 0.8234], ["In", 0.148, 0.4632, 0.7943], ["In", 0.5593, 0.9607, 0.8429], ["In", 0.8317, 0.6175, 0.2391], ["O", 0.1281, 0.0436, 0.7885], ["O", 0.362, 0.3015, 0.6014], ["O", 0.3279, 0.9348, 0.2264], ["In", 0.4927, 0.5371, 0.472], ["In", 0.7555, 0.7613, 0.6551], ["O", 0.8389, 0.752, 0.3612], ["O", 0.9387, 0.3507, 0.8116], ["O", 0.0446, 0.9803, 0.4233], ["O", 0.0202, 0.1389, 0.865], ["O", 0.7866, 0.1548, 0.3796], ["O", 0.4139, 0.9723, 0.7873], ["In", 0.8899, 0.3604, 0.5466], ["O", 0.2955, 0.4525, 0.8383], ["In", 0.9674, 0.3464, 0.3946], ["O", 0.3301, 0.7795, 0.5923], ["In", 0.3428, 0.2331, 0.671], ["In", 0.8878, 0.886, 0.3012], ["O", 0.7445, 0.0635, 0.7992], ["O", 0.6921, 0.5136, 0.3037], ["O", 0.5457, 0.2183, 0.3468], ["O", 0.5388, 0.7057, 0.626], ["In", 0.4913, 0.7913, 0.2995], ["O", 0.8882, 0.4492, 0.3483], ["O", 0.1681, 0.5786, 0.5328], ["O", 0.5638, 0.0154, 0.2976], ["O", 0.9824, 0.0918, 0.2987], ["O", 0.3072, 0.322, 0.2508], ["O", 0.0899, 0.2634, 0.7614], ["O", 0.5051, 0.7794, 0.7973], ["In", 0.0389, 0.4516, 0.2787], ["O", 0.2269, 0.0375, 0.6955], ["In", 0.4998, 0.8003, 0.449], ["O", 0.3949, 0.3947, 0.7196], ["O", 0.4721, 0.5823, 0.3121], ["In", 0.0292, 0.919, 0.5624], ["In", 0.7226, 0.8842, 0.5463], ["O", 0.9917, 0.6731, 0.7572], ["In", 0.5107, 0.458, 0.2579], ["O", 0.9062, 0.3599, 0.7098], ["Mg", 0.4312, 0.0817, 0.2779], ["O", 0.925, 0.8367, 0.7047], ["In", 0.5059, 0.8763, 0.637], ["In", 0.1804, 0.9899, 0.3711], ["In", 0.8507, 0.8251, 0.4488], ["O", 0.6552, 0.5771, 0.2077], ["O", 0.5074, 0.2331, 0.7112], ["O", 0.9949, 0.3088, 0.6008], ["O", 0.3445, 0.5779, 0.4253], ["O", 0.153, 0.4151, 0.2294], ["In", 0.9342, 0.6301, 0.3788], ["O", 0.5276, 0.7289, 0.5182], ["In", 0.3658, 0.9953, 0.4765], ["O", 0.4709, 0.8285, 0.3739], ["O", 0.2994, 0.7913, 0.4541], ["In", 0.5259, 0.3659, 0.7677], ["O", 0.7035, 0.8786, 0.2932], ["O", 0.5909, 0.4588, 0.5145], ["In", 0.1706, 0.4611, 0.4751], ["O", 0.4713, 0.0433, 0.634], ["O", 0.9733, 0.8169, 0.2515], ["In", 0.3352, 0.7606, 0.7585], ["O", 0.198, 0.6583, 0.8165], ["O", 0.2788, 0.712, 0.2984], ["O", 0.6056, 0.54, 0.8121], ["Mg", 0.6127, 0.1484, 0.5817], ["In", 0.4199, 0.0271, 0.7099], ["O", 0.4108, 0.985, 0.8855], ["Mg", 0.883, 0.4651, 0.7735], ["O", 0.6375, 0.714, 0.4297], ["O", 0.9158, 0.6796, 0.449], ["O", 0.49, 0.4413, 0.4015], ["In", 0.4272, 0.5681, 0.6859], ["In", 0.6285, 0.6145, 0.3616], ["In", 0.7119, 0.3364, 0.3061], ["In", 0.1367, 0.1515, 0.4674], ["O", 0.9455, 0.5706, 0.5427], ["In", 0.4267, 0.2727, 0.536], ["O", 0.8554, 0.05, 0.7078], ["In", 0.7958, 0.6684, 0.7679], ["In", 0.2949, 0.4132, 0.3703], ["O", 0.2698, 0.8218, 0.6989], ["O", 0.3425, 0.2014, 0.4664], ["O", 0.9502, 0.3228, 0.4728], ["O", 0.1024, 0.1827, 0.6541], ["Mg", 0.8744, 0.1846, 0.8524], ["O", 0.8382, 0.2779, 0.2703], ["In", 0.0534, 0.0563, 0.7171], ["O", 0.1399, 0.3041, 0.4258], ["O", 0.2568, 0.5601, 0.7256], ["O", 0.0208, 0.5826, 0.6507], ["O", 0.1141, 0.8427, 0.612], ["Mg", 0.1141, 0.6705, 0.5891], ["In", 0.7923, 0.0941, 0.3035], ["O", 0.8326, 0.7709, 0.529], ["In", 0.292, 0.0214, 0.8288], ["In", 0.3585, 0.6181, 0.568], ["O", 0.106, 0.1239, 0.5426], ["O", 0.6376, 0.6992, 0.7196], ["H", 0.1304, 0.4187, 0.1954], ["H", 0.3635, 0.8897, 0.2068], ["H", 0.2549, 0.3673, 0.2397], ["H", 0.5641, 0.2686, 0.2124], ["H", 0.7992, 0.5304, 0.8605], ["H", 0.6678, 0.1475, 0.9142], ["H", 0.3508, 0.9048, 0.9039], ["H", 0.5753, 0.7879, 0.9212]]}, "structure_after_r2scan": {"lattice_angstrom": [[11.424, 0.0, 0.0], [-5.712, 9.894, 0.0], [0.0, 0.0, 27.001]], "sites_fractional": [["W", 0.2588, 0.6711, 0.0567], ["Se", 0.9253, 0.3367, 0.9948], ["Se", 0.9256, 0.3389, 0.1183], ["W", 0.424, 0.0049, 0.0577], ["Se", 0.0933, 0.6725, 0.9944], ["Se", 0.0925, 0.6713, 0.1186], ["W", 0.259, 0.1719, 0.0571], ["Se", 0.9259, 0.8388, 0.995], ["Se", 0.9259, 0.8377, 0.1191], ["W", 0.4259, 0.5051, 0.0569], ["Se", 0.0925, 0.1714, 0.9951], ["Se", 0.0928, 0.1723, 0.1192], ["W", 0.5926, 0.8382, 0.057], ["Se", 0.2594, 0.5049, 0.9946], ["Se", 0.2598, 0.5054, 0.1187], ["W", 0.5926, 0.3393, 0.0575], ["Se", 0.2588, 0.0054, 0.9951], ["Se", 0.2573, 0.0054, 0.1191], ["W", 0.7594, 0.6717, 0.0571], ["Se", 0.426, 0.3382, 0.9952], ["Se", 0.4257, 0.3389, 0.1191], ["W", 0.9261, 0.0049, 0.0574], ["Se", 0.5932, 0.6713, 0.9954], ["Se", 0.5927, 0.6718, 0.1189], ["W", 0.7587, 0.1708, 0.0572], ["Se", 0.4257, 0.8397, 0.9956], ["Se", 0.4255, 0.8372, 0.1187], ["W", 0.927, 0.5052, 0.0561], ["Se", 0.5908, 0.1716, 0.9964], ["Se", 0.5921, 0.1717, 0.1194], ["W", 0.0924, 0.8385, 0.0568], ["Se", 0.7589, 0.5047, 0.9949], ["Se", 0.7626, 0.5062, 0.1183], ["W", 0.0929, 0.3385, 0.0569], ["Se", 0.76, 0.0046, 0.9955], ["Se", 0.759, 0.0045, 0.1193], ["O", 0.1409, 0.8788, 0.5126], ["Mg", 0.4097, 0.24, 0.3979], ["O", 0.0968, 0.7755, 0.3514], ["In", 0.2312, 0.6958, 0.3789], ["O", 0.3419, 0.0296, 0.3982], ["O", 0.5134, 0.8956, 0.7113], ["O", 0.5459, 0.0028, 0.4535], ["O", 0.8497, 0.9187, 0.6049], ["O", 0.9792, 0.586, 0.2455], ["O", 0.7145, 0.4671, 0.7367], ["In", 0.7406, 0.554, 0.5553], ["In", 0.7818, 0.4441, 0.6651], ["O", 0.0569, 0.5563, 0.4192], ["Mg", 0.0412, 0.7017, 0.8266], ["In", 0.671, 0.8891, 0.7521], ["O", 0.7972, 0.9726, 0.479], ["Mg", 0.2921, 0.9432, 0.5916], ["Mg", 0.8708, 0.2044, 0.7516], ["In", 0.0725, 0.4444, 0.6683], ["O", 0.1022, 0.4062, 0.3384], ["O", 0.2965, 0.4344, 0.5204], ["In", 0.9612, 0.9443, 0.842], ["O", 0.2465, 0.4785, 0.6283], ["O", 0.6694, 0.0016, 0.5977], ["Mg", 0.1586, 0.1553, 0.2873], ["O", 0.4124, 0.0879, 0.5429], ["In", 0.125, 0.7865, 0.2703], ["O", 0.7857, 0.8298, 0.8046], ["In", 0.5361, 0.0476, 0.3783], ["O", 0.7421, 0.5923, 0.63], ["In", 0.058, 0.7801, 0.6885], ["O", 0.712, 0.3475, 0.5978], ["O", 0.0917, 0.8717, 0.8614], ["In", 0.186, 0.2397, 0.8175], ["O", 0.2546, 0.2122, 0.3519], ["O", 0.8479, 0.5673, 0.8342], ["In", 0.4715, 0.6119, 0.8371], ["In", 0.065, 0.6816, 0.4826], ["O", 0.2069, 0.0035, 0.2902], ["O", 0.5168, 0.7687, 0.8894], ["In", 0.8732, 0.1065, 0.6312], ["O", 0.7087, 0.1828, 0.5246], ["Mg", 0.1635, 0.2881, 0.5912], ["Mg", 0.7515, 0.1181, 0.4662], ["O", 0.6922, 0.0983, 0.8927], ["O", 0.51, 0.2495, 0.2535], ["O", 0.3656, 0.2288, 0.8227], ["In", 0.1274, 0.4574, 0.7933], ["In", 0.5409, 0.9522, 0.8438], ["In", 0.8031, 0.5949, 0.2378], ["O", 0.1106, 0.0392, 0.7869], ["O", 0.3428, 0.2973, 0.6014], ["O", 0.2939, 0.8983, 0.2221], ["In", 0.4728, 0.5338, 0.4722], ["In", 0.7356, 0.7572, 0.6544], ["O", 0.8131, 0.7423, 0.3605], ["O", 0.9184, 0.3446, 0.811], ["O", 0.021, 0.9724, 0.4191], ["O", 0.0039, 0.1351, 0.8641], ["O", 0.7702, 0.1438, 0.3787], ["O", 0.3945, 0.9666, 0.787], ["In", 0.8727, 0.3562, 0.5458], ["O", 0.276, 0.4469, 0.8362], ["In", 0.9466, 0.3384, 0.3927], ["O", 0.3109, 0.7758, 0.5914], ["In", 0.3216, 0.2283, 0.6712], ["In", 0.8585, 0.8727, 0.3], ["O", 0.7245, 0.0583, 0.7987], ["O", 0.6655, 0.502, 0.3039], ["O", 0.5682, 0.2438, 0.3687], ["O", 0.5192, 0.7002, 0.625], ["In", 0.4665, 0.7834, 0.3], ["O", 0.8771, 0.4474, 0.3431], ["O", 0.1471, 0.5724, 0.5316], ["O", 0.537, 0.015, 0.2988], ["O", 0.9577, 0.0783, 0.2961], ["O", 0.2786, 0.314, 0.2468], ["O", 0.0699, 0.258, 0.7598], ["O", 0.4859, 0.7738, 0.7971], ["In", 0.0129, 0.4394, 0.2771], ["O", 0.2063, 0.0301, 0.6937], ["In", 0.4755, 0.7937, 0.4486], ["O", 0.3759, 0.3914, 0.7191], ["O", 0.4481, 0.5721, 0.3116], ["In", 0.0066, 0.9108, 0.5611], ["In", 0.7031, 0.878, 0.5452], ["O", 0.9738, 0.6715, 0.7565], ["In", 0.4816, 0.4421, 0.2588], ["O", 0.8867, 0.3555, 0.709], ["Mg", 0.3967, 0.05, 0.268], ["O", 0.9058, 0.8328, 0.7031], ["In", 0.4872, 0.8716, 0.6365], ["In", 0.1609, 0.9856, 0.3672], ["In", 0.8293, 0.8169, 0.4471], ["O", 0.6233, 0.5278, 0.204], ["O", 0.4867, 0.2284, 0.7111], ["O", 0.9758, 0.3039, 0.6004], ["O", 0.3205, 0.5734, 0.4242], ["O", 0.1145, 0.3997, 0.2221], ["In", 0.911, 0.621, 0.3771], ["O", 0.5063, 0.7233, 0.5176], ["In", 0.3389, 0.9898, 0.475], ["O", 0.4512, 0.8249, 0.3735], ["O", 0.2754, 0.786, 0.4535], ["In", 0.5074, 0.3629, 0.7671], ["O", 0.6762, 0.8715, 0.2907], ["O", 0.5671, 0.4497, 0.5139], ["In", 0.1502, 0.4537, 0.4739], ["O", 0.4552, 0.0404, 0.634], ["O", 0.938, 0.795, 0.2519], ["In", 0.3164, 0.7562, 0.7581], ["O", 0.1778, 0.6522, 0.8155], ["O", 0.2546, 0.6999, 0.299], ["O", 0.5876, 0.5367, 0.8112], ["Mg", 0.5924, 0.1447, 0.5806], ["In", 0.4001, 0.0224, 0.7098], ["O", 0.3964, 0.983, 0.8857], ["Mg", 0.8648, 0.462, 0.7735], ["O", 0.6155, 0.7088, 0.429], ["O", 0.8896, 0.6682, 0.4472], ["O", 0.4623, 0.4347, 0.4026], ["In", 0.4075, 0.5645, 0.6855], ["In", 0.6036, 0.6031, 0.3617], ["In", 0.6857, 0.3229, 0.3092], ["In", 0.1087, 0.1379, 0.4663], ["O", 0.9244, 0.5652, 0.5417], ["In", 0.3994, 0.2647, 0.535], ["O", 0.8344, 0.0446, 0.7066], ["In", 0.7766, 0.6645, 0.7673], ["In", 0.2718, 0.4043, 0.3691], ["O", 0.2519, 0.8164, 0.6975], ["O", 0.3161, 0.1872, 0.4657], ["O", 0.9305, 0.3168, 0.4712], ["O", 0.0831, 0.1772, 0.6533], ["Mg", 0.8564, 0.1785, 0.8524], ["O", 0.8092, 0.2659, 0.2691], ["In", 0.033, 0.0511, 0.7163], ["O", 0.122, 0.2957, 0.4251], ["O", 0.2366, 0.5554, 0.7247], ["O", 0.0012, 0.5781, 0.6499], ["O", 0.0954, 0.838, 0.6103], ["Mg", 0.094, 0.6657, 0.5882], ["In", 0.7695, 0.0856, 0.3025], ["O", 0.8082, 0.7612, 0.5279], ["In", 0.2771, 0.0194, 0.8295], ["In", 0.3373, 0.6129, 0.5675], ["O", 0.0879, 0.1184, 0.5419], ["O", 0.6181, 0.6943, 0.7189], ["H", 0.0478, 0.3286, 0.2013], ["H", 0.3217, 0.8459, 0.2026], ["H", 0.2268, 0.3593, 0.2357], ["H", 0.5459, 0.2656, 0.2201], ["H", 0.7841, 0.5294, 0.8609], ["H", 0.654, 0.1299, 0.9174], ["H", 0.3364, 0.9045, 0.905], ["H", 0.5696, 0.7794, 0.9187]]}, "definitions": "The barrier for holes is the channel's valence edge less the insulator's, and that for electrons is the insulator's conduction edge less the channel's. By our own rule, the glass's valence edge passes over one filled level for every 20 anions, which in oxides usually puts it 0.2 to 0.7 eV under the highest, and with nitrogen can put it further. Its conduction edge passes over up to as many empty levels that are spread over fewer than ten atoms.", "run_times": ["r²SCAN and HSE06 on the channel in our DFT code, 2 runs (3 to 12 atoms): 24 to 45 s each on 16 vCPUs (AMD EPYC, Intel Xeon).", "melt, quench and vibrations of the glass with PET-MAD, 6 runs (120 atoms): 2,416 to 3,695 s each on 4 vCPUs (AMD EPYC).", "r²SCAN relaxation of the glass in our DFT code, 6 runs (120 atoms): 203 to 522 s each on 16 vCPUs (AMD EPYC).", "levels of the glass in our DFT code, once with HSE06 and twice with dielectric-dependent PBE0, 6 runs (120 atoms): 329 to 524 s each on 16 vCPUs (AMD EPYC).", "melt and quench of the film with PET-MAD, 16 runs (156 atoms): 2,394 to 3,899 s each on 4 vCPUs (AMD EPYC).", "relaxation of the sheet on the film with PET-MAD and D3, 16 runs (192 atoms): 492 to 819 s each on 4 vCPUs (AMD EPYC).", "r²SCAN+rVV10 relaxation of the stack in our DFT code, 16 runs (192 atoms): 117 to 301 s each on 16 vCPUs (AMD EPYC, Intel Xeon)."]}